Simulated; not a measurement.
{"formula": "SrAt2", "space_group": "P-3m1", "property": "lattice thermal conductivity", "of": {"temperature_K": 600}, "method": {"name": "the phonons' Boltzmann equation with three-phonon, four-phonon and isotope scattering, and wave-like tunnelling between branches, on forces from r²SCAN+rVV10", "program": "The DFT code, phono3py 4.13 and FourPhonon 1.3, with our own scripts for the force constants", "known_error": "In our tests near 300 K, some in PBEsol, crystals that were too anharmonic for this method or had imaginary modes came out at 0.3 to 4 times the measured value."}, "notes": ["At is taken as one isotope, and the defects that radioactive decay leaves in a real crystal, which lower its conductivity, are left out.", "Wavevectors q are in the reciprocal axes of the conventional cell.", "The vibrations are calculated without spin–orbit coupling, which can shift them with such heavy atoms.", "The remaining notes are on the crystal's structure and ground state.", "Nearly all the compounds of At from which the hull is built are copies of like elements' compounds, so a missing competing phase is likelier than usual.", "Spin–orbit coupling, left out unless a result names it, is strong in At. In our r²SCAN tests it raised four astatides' formation energies by 0.2 eV per At atom, lowered KAtF₄'s by as much, and narrowed the astatides' gaps by up to 0.9 eV.", "The gap in r²SCAN+rVV10 is typically 20 to 30% too narrow, by our tests.", "With spin–orbit coupling a gap in r²SCAN+rVV10 is usually too narrow, so it needn't be nearer the real one than the gap without."], "caution": "Some of these results are doubtful; see the notes after them.", "values": {"conductivity_W_per_m_K": null}, "structure": {"cell": {"a": 4.797, "c": 7.236}, "sites": [["Sr", "1a", 0, 0, 0], ["At", "2d", "1/3", "2/3", 0.2663]], "relaxed_in": "r²SCAN+rVV10", "starting_structure": "a guess, made by putting other elements into another crystal's structure, with its cell estimated from like compounds, by learned potentials and a fit to DFT's volumes"}, "ground_state": {"method": "r²SCAN+rVV10", "program": "dft", "energy_above_hull_meV_per_atom": 0, "magnetic_order": "none"}, "notes_on_the_results": {"notes": ["The conductivity isn't settled, since in displacements as large as thermal motion's at 600 K the cubic forces are 37.8% of the harmonic ones, and we trust force constants of the lattice at rest only up to 30%. Its phonons' widths are on average 6.9% of their frequencies. The fitted force constants give no imaginary phonon.", "The solution itself came to 0.39 W/(m K), as a mean over directions. That and the figures below may be far off, and count as no values. In our tests, crystals that were too anharmonic mostly came out at 0.4 to 0.9 times their measured conductivities, but CuI at 4 times. The force constants were fitted to the forces in 96 randomly displaced supercells, with Born charges found by perturbation theory with r²SCAN.", "By direction, the solution came to 0.49 W/(m K) in the plane of a and b, and 0.20 along c. Across weak bonds the value is the least sure: in three layered crystals, other random supercells moved it by 11 to 24%, and the ratio of the best direction to the worst by up to 37%.", "The heat capacity is 0.86 MJ/(m³ K). In displacements as large as classical thermal motion's, the cubic forces are 38% of the harmonic ones. The strongest bonds set that figure, which says little of a loosely held atom. Over all the modes, most of which carry little heat, the phonons' widths are on average 6.9% of their frequencies, and would be 3.0% without four-phonon scattering. Four-phonon collisions make 34% of the scattering of those that carry the heat.", "Half of the heat is carried by phonons below 23 cm⁻¹, and nine tenths below 57, in a spectrum that reaches 145 and whose widest gap runs from 68 to 103. Half is carried by free paths of over 5.8 nm, in modes that hold 4.2% of the heat capacity. Half is carried by phonons that are faster than 1.00 km/s, and half by those that live longer than 5.5 ps. These medians follow whichever modes still carry the heat, so more scattering can raise them. Those figures are of the mean over directions. In the worst one, half of the heat is carried by modes that hold 0.81% of the heat capacity, and the carriers' velocities have a median component that way of 0.60 km/s, and their lifetimes a median of 8.7 ps. In the best, those are 2.8%, 0.83 km/s and 5.1 ps.", "By frequency, in steps of 20 cm⁻¹ from zero, the shares of the heat are 42, 41, 8, 1, 0 and 4%, with 4% above 120. By branch, counted from the lowest at each wavevector, the first 6 carry 18, 38, 31, 1, 2 and 1%, and the other 3 together 8%.", "These are the 8 modes with the largest shares of the heat on this mesh of 5,733 wavevectors, each with its number of equivalent wavevectors, its frequency, speed and lifetime, and their joint share: branch 3 at q = (1/21, 0, 0), ×6, 8 cm⁻¹, 2.0 km/s, 35 ps, 2.3%; branch 2 at q = (1/21, 0, 0), ×6, 5 cm⁻¹, 1.2 km/s, 73 ps, 1.8%; branch 1 at q = (0, 1/21, 1/13), ×6, 4 cm⁻¹, 0.90 km/s, 130 ps, 1.4%; branch 2 at q = (0, 1/21, 1/13), ×6, 5 cm⁻¹, 1.1 km/s, 86 ps, 1.4%; branch 3 at q = (0, 0, 1/13), ×2, 6 cm⁻¹, 1.7 km/s, 57 ps, 0.9%; branch 3 at q = (1/21, 0, 1/13), ×6, 9 cm⁻¹, 1.7 km/s, 24 ps, 0.9%; branch 3 at q = (1/21, 1/21, 1/13), ×12, 14 cm⁻¹, 1.9 km/s, 12 ps, 0.9%; branch 1 at q = (1/21, 0, 1/13), ×6, 5 cm⁻¹, 1.1 km/s, 54 ps, 0.9%. The modes nearest Γ also stand for the longer waves that the mesh misses, so their shares, and those of the lowest frequencies, depend on the mesh. The four-phonon rates are sampled at random, so the lifetime and share of a mode that is scattered mostly that way can be far off.", "It would be 61% higher without four-phonon scattering, the same with one isotope of each element, and 2% lower by relaxation times, which treat every collision as resisting the flow. Tunnelling between modes gives 11% of it, or 0.04 W/(m K), which is left out of the shares of the heat above. Our own correction for the longest sound waves, which phono3py's mesh samples poorly, gives 5% of the conductivity. In grains of 100 nm, whose walls scatter every phonon, it is 0.35 W/(m K), or 90% as much. That includes 0.04 W/(m K) of tunnelling, which was calculated again with the walls' scattering added to the modes' widths. Of the heat in those grains, tunnelling aside, half is carried below 26 cm⁻¹ and nine tenths below 61, and the lowest three branches carry 86%. With tunnelling, the conductivity within such a grain is 0.44 W/(m K) along a, 0.44 along b and 0.17 along c. Tunnelling isn't calculated again for the mean values without four-phonon scattering and with one isotope of each element, but is held at 0.04 W/(m K).", "By the fitted force constants, the lowest optical mode at Γ is 52 cm⁻¹, moving the atoms mostly perpendicular to c, with 100% of its kinetic energy on At; and the lowest mode of the waves that double the cell, at A, is 15 cm⁻¹, moving the atoms mostly perpendicular to c, with 82% of its kinetic energy on At and 18% on Sr. Under 40 cm⁻¹ the fit can be off by tens of cm⁻¹, and can hide a weak instability. A mode can be low because its atoms are heavy, so these shares needn't show which atom is held most loosely.", "At 600 K its phonons are strongly damped. Heat then also shifts their frequencies, which is left out, and can change the value by a third or more.", "A separate calculation of its harmonic spectrum, by frozen waves, found no imaginary mode at its own wavevectors."]}, "run_times": {"this_property": ["Drawing of randomly displaced supercells: 1 s on 4 vCPUs (AMD EPYC).", "r²SCAN+rVV10 single point, 62 runs: from 40 s (24 atoms, 2×2×2 k-mesh) to 2.7 min (30 atoms, 18 k-points) on 16 vCPUs (Intel Xeon), summing to 70 min.", "r²SCAN+rVV10 single point, 38 runs: from 1.7 min (18 atoms, 2×2×2 k-mesh) to 4.9 min (27 atoms, 4 k-points) on 4 vCPUs (Intel Xeon), summing to 1.7 h.", "r²SCAN DFPT permittivity and Born charges with their ground state (3 atoms, 72 k-points, 72-point k-mesh for the field's response in a reduced basis, 600-point k-mesh for the sum of the electric susceptibility): 2.4 min on 4 vCPUs (Intel Xeon).", "phono3py and FourPhonon, phonon Boltzmann transport with three-phonon scattering and randomly sampled four-phonon processes, after a fit of force constants to given forces (3 atoms, 5,733 three-phonon q-points): 6.0 min on 16 vCPUs (Intel Xeon).", "Together these used 27 vCPU-hours."]}}